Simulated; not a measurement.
{"formula": "LaAu2ZnSi", "space_group": "I-4m2", "property": "relaxed structure and formation energy", "method": {"name": "r²SCAN", "program": "our DFT code", "known_error": "On alloys and other crystals with few anions or none in our tests, it missed measured formation enthalpies by 0.05 eV per atom and volumes by 1.5% on average. Its competing phases and elements may have used any of our builds. Put on one zero, their energies agreed within 0.13 meV per atom in nine of ten, but about one magnetic run in fifty ended in another state."}, "notes": ["A learned potential took the relaxation's first steps, and DFT finished it. No distortion of lower symmetry was looked for, except any that an order of spins or orbitals brings, so the crystal may be unstable against one.", "The values with spin–orbit coupling rest on a further run, with no atom moved. All the others leave it out. In our tests on six compounds, our DFT code and VASP differed by 0.01 eV per atom on average in the coupling's effect on the formation energy.", "The hull is built from a list of measured and predicted phases of these elements, in the same method. Most of those were relaxed by a learned potential and then loosely by DFT, which in a few left the potential's cell as it was.", "In our tests the cohesive energies of 22 transition metals missed by 0.4 eV per atom on average, and a compound carries its elements' errors in proportion.", "The states at the Fermi level are averaged over about 0.1 eV.", "The formation energy is relative to double hcp La, fcc Au, hcp Zn and diamond Si.", "Our list of phases has no other structure of this formula, so none was compared."], "structure": {"cell": {"a": 4.403, "c": 10.494}, "sites": [["La", "2a", 0, 0, 0], ["Au", "4e", 0, 0, 0.3688], ["Zn", "2c", 0, 0.5, 0.25], ["Si", "2d", 0, 0.5, 0.75]], "relaxed_in": "r²SCAN", "before_relaxation": {"source": "a calculated one from the Open Quantum Materials Database", "space_group": "I-4m2", "cell": {"a": 4.391, "c": 10.742}, "sites": [["La", "2a", 0, 0, 0], ["Au", "4e", 0, 0, 0.3716], ["Zn", "2c", 0, 0.5, 0.25], ["Si", "2d", 0, 0.5, 0.75]]}}, "values": {"formation_energy_eV_per_atom": -0.637, "energy_above_hull_meV_per_atom": 52, "cohesive_energy_eV_per_atom": 4.02, "band_gap_eV": 0.0, "states_at_fermi_level_per_eV_per_atom": 0.39, "unenhanced_sommerfeld_coefficient_mJ_per_K2_per_mol_of_atoms": 0.91, "density_g_per_cm3": 10.22, "volume_Å3_per_atom": 20.35, "magnetic_order": "none", "formation_energy_with_spin_orbit_eV_per_atom": -0.667, "band_gap_with_spin_orbit_eV": 0.0, "states_at_fermi_level_with_spin_orbit_per_eV_per_atom": 0.39, "dimensions_of_bonding": 3, "is_polar": false, "nearest_neighbours_Å": {"Au–Si": 2.53, "Au–Zn": 2.53, "La–Au": 3.4}, "neighbours": {"La": "8 Au at 3.40 Å, 4 Zn at 3.42 Å and 4 Si at 3.42 Å", "Au": "2 Zn at 2.53 Å, 2 Si at 2.53 Å, 1 Au at 2.75 Å and 4 La at 3.40 Å", "Zn": "4 Au at 2.53 Å, 4 Si at 3.11 Å and 4 La at 3.42 Å", "Si": "4 Au at 2.53 Å, 4 Zn at 3.11 Å and 4 La at 3.42 Å"}, "lowest_mixture_of_other_formulas": [{"formula": "La3Au4Si4", "space_group": "Immm", "share_of_atoms": 0.374, "formation_energy_eV_per_atom": -0.846, "structure_is_from": "OQMD"}, {"formula": "La2Au6Zn3", "space_group": "R-3c", "share_of_atoms": 0.234, "formation_energy_eV_per_atom": -0.661, "structure_is_by_analogy": true}, {"formula": "La2Au4ZnSi3", "space_group": "P-4m2", "share_of_atoms": 0.213, "formation_energy_eV_per_atom": -0.698, "structure_is_from": "Alexandria"}, {"formula": "LaAu4Zn9", "space_group": "I4/mcm", "share_of_atoms": 0.179, "formation_energy_eV_per_atom": -0.386, "structure_is_by_analogy": true}], "energy_above_that_mixture_meV_per_atom": 52}, "notes_on_the_results": {"notes": ["No lower state came from starting with parallel or opposed spins."]}, "run_times": {"relaxation_and_ground_state": ["The learned potential PET-MAD, first guess at the structure, which DFT may not use (5 atoms): 13 s on 4 vCPUs (AMD EPYC).", "Our DFT code, r²SCAN single point, 11 runs: from 10 s (5 atoms, 75 k-points, spin-polarised) to 43 s (10 atoms, 216 k-points, spin-polarised, light settings) on 4 vCPUs (Intel Xeon), summing to 3.0 min.", "Our DFT code, r²SCAN single point (10 atoms, 256 k-points, spin-polarised, light settings): 44 s on 16 vCPUs (Intel Xeon).", "Our DFT code, r²SCAN relaxation (5 atoms, 400 k-points, 5 steps): 21 s on 4 vCPUs (Intel Xeon).", "Our DFT code, r²SCAN single point with band energies (5 atoms, 512 k-points, bands at 199 k-points): 25 s on 4 vCPUs (Intel Xeon).", "Our DFT code, r²SCAN single point with density of states (5 atoms, 243 k-points, 1,944-point k-mesh for the density of states): 16 s on 4 vCPUs (Intel Xeon).", "Our DFT code, r²SCAN+SOC single point with density of states (5 atoms, 243 k-points, 1,944-point k-mesh for the density of states): 36 s on 16 vCPUs (Intel Xeon).", "Together these used 38 vCPU-minutes."]}}